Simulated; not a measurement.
{"material": "Rh₂Si on 4H-SiC(0001)", "family": "contacts to silicon carbide", "design": {"semiconductor": "4H-SiC", "face": "(0001)", "contact": "Rh2Si"}, "name": "Rh₂Si on 4H-SiC(0001)", "semiconductor": "4H-SiC", "semiconductor_face": "(0001)", "contact": "Rh2Si", "contact_structure": "Co₂Si type", "contact_space_group": "Pnma", "spin": "none, so any magnetic order is left out", "terminating_element": null, "segregated_element": null, "method": "Periodic cells of alternating semiconductor and contact, each with two interfaces and its own orientation of the contact, which takes the strain. The learned potential PET-MAD chose each cell's endings and arrangement. Our DFT code then relaxed all but the semiconductor's middle in r²SCAN (PAW, 480 eV). A barrier joins r²SCAN's Fermi level to the bulk's HSE06 band edges through the electrostatic potential in that middle, with spin–orbit coupling in the valence edge. It is the named face's, and the interface energy is the mean of that face's and the opposite one's. The interface energy is against the bulk semiconductor and the strained contact, whose strain energy is the learned potential's, at the chemical potentials given, and against the pure element for any added atoms. A relaxation has settled once its forces are under 0.12 eV/Å and the next step promises under 0.03 eV, or once they are under 0.35 eV/Å and two steps have gained under 0.03 eV.", "check_against_measurements": {"summary": "This method failed its comparison with measurements on such contacts. Against 8 published barriers of cleanly laid or reacted contacts on bare 6H-SiC, it was 0.39 eV off (root mean square), and 0.18 eV too high on average. Seven more, on oxygen-covered 3C-SiC, were 0.71 eV too low. Over all 15, the difference between two contacts was 0.51 eV off, which is worse than the 0.41 eV of predicting none, and had the right sign in only 12 of 23 pairs that differ by 0.2 eV or more. Most compounds, and interface energies, are unchecked. The calculated gaps are 0.11 to 0.14 eV under the measured ones in Hara's thesis (Kyoto University). So these values are this method's, and aren't known to be a real contact's.", "properties": {}}, "notes": ["on this polar face the barrier is rough, as the potential's slope in the semiconductor's middle is followed in a straight line to the face", "every interface is clean and at 0 K; the search lets the outer 3 to 4 Å of each crystal mix, which for a reactive metal can take up most or all of the contact, as that may be only 11 Å thick", "the search is short and can miss the lowest arrangement, and the barriers have no image lowering or band bending", "the k-mesh is shifted to leave out the zone's centre, so states at a band's very edge aren't sampled; a negative barrier means that the Fermi level lies in the band, and its size is rough", "VASP supplied the band edges' small steps from the k-mesh to the true extrema, and the spin–orbit shift", "the search could add or remove outer atoms, so the element that meets the contact needn't be the one that usually ends this face"], "electron_barrier_eV": 1.24, "hole_barrier_eV": 1.89, "hse06_band_gap_eV": 3.14, "interface_energy_J_per_m2": 1.32, "values_are": "means over the cells", "cells_without_a_result": 0, "barrier_standard_error_eV": 0.19, "barrier_standard_error_is": "from the 0.27 eV by which such a contact's cells usually scatter", "chemical_potentials_against_the_elements_eV": {"Si": -0.36, "C": -0.36, "Rh": -0.94}, "cells": [{"contact_face": "(100)", "contact_strains_percent": [3.8, -4.3], "area_angstrom2": 57.4, "formula": "C63Rh39Si91", "electron_barrier_eV": 1.14, "hole_barrier_eV": 1.99, "interface_energy_J_per_m2": 1.28, "rough_electron_barrier_at_the_opposite_face_eV": 1.07, "k_mesh": [4, 4, 1], "largest_force_eV_per_angstrom": 0.077, "relaxation_settled": true, "thickest_mixed_layer_angstrom": 0.7, "contact_atoms": 59, "contact_atoms_over_3.6_angstrom_from_the_semiconductors": 36, "structure_from_the_learned_potential": {"lattice_angstrom": [[-1.538, 7.991, 0.0], [-6.152, -5.327, 0.0], [-0.309, 4.233, 38.982]], "species": ["Rh", "Rh", "Rh", "Rh", "Rh", "Rh", "Si", "Si", "Si", "Si", "Rh", "Rh", "Rh", "Rh", "Rh", "Rh", "Si", "Si", "Si", "Si", "Si", "Si", "Si", "C", "C", "C", "C", "C", "C", "C", "Si", "Si", "Si", "Si", "Si", "Si", "Si", "C", "C", "C", "C", "C", "C", "C", "Si", "Si", "Si", "Si", "Si", "Si", "Si", "C", "C", "C", "C", "C", "C", "C", "Si", "Si", "Si", "Si", "Si", "Si", "Si", "C", "C", "C", "C", "C", "C", "C", "Si", "Si", "Si", "Si", "Si", "Si", "Si", "C", "C", "C", "C", "C", "C", "C", "Si", "Si", "Si", "Si", "Si", "Si", "Si", "C", "C", "C", "C", "C", "C", "C", "Si", "Si", "Si", "Si", "Si", "Si", "Si", "C", "C", "C", "C", "C", "C", "C", "Si", "Si", "Si", "Si", "Si", "Si", "Si", "C", "C", "C", "C", "C", "C", "C", "Si", "Si", "Si", "Si", "Si", "Si", "Si", "C", "C", "C", "C", "C", "C", "C", "Si", "Si", "Si", "Si", "Si", "Si", "Si", "Rh", "Si", "Si", "Si", "Rh", "Si", "Rh", "Si", "Rh", "Rh", "Rh", "Rh", "Rh", "Rh", "Si", "Si", "Si", "Si", "Rh", "Rh", "Rh", "Rh", "Rh", "Rh", "Rh", "Rh", "Si", "Si", "Si", "Si", "Rh", "Rh", "Rh", "Rh", "Rh", "Rh", "Rh", "Rh", "Si", "Si", "Si", "Si", "Rh", "Rh"], "cartesian_positions_angstrom": [[-1.203, 3.389, -16.445], [-1.938, 7.359, -16.422], [-4.694, -3.51, -16.286], [-5.477, 0.49, -16.236], [-3.433, 5.018, -15.847], [-2.613, 1.032, -15.816], [-4.487, 2.703, -15.23], [-3.701, -1.275, -15.157], [-0.484, 1.426, -15.084], [-1.316, 5.401, -14.97], [-5.882, -1.638, -13.932], [-6.566, 2.126, -13.838], [-1.668, -1.023, -13.79], [-2.599, 3.289, -13.75], [-5.042, 4.627, -13.693], [-4.214, 0.716, -13.689], [-6.046, 0.162, -12.422], [-4.582, 2.675, -12.378], [-3.176, 5.16, -12.374], [-0.225, 0.244, -12.174], [-5.03, -2.899, -12.153], [-2.679, 0.242, -12.15], [-1.298, 2.398, -12.143], [-6.156, 0.022, -10.506], [-4.606, 2.66, -10.465], [-3.08, 5.304, -10.463], [-3.046, -0.001, -10.348], [-4.651, -2.678, -10.342], [-0.019, -0.01, -10.325], [-1.51, 2.671, -10.305], [-4.623, -0.878, -9.811], [-1.528, 4.454, -9.804], [-6.147, 1.779, -9.802], [-4.62, 4.429, -9.798], [-3.071, 1.79, -9.745], [-1.535, -0.922, -9.739], [-6.163, -3.567, -9.656], [-4.623, -0.882, -7.908], [-4.613, 4.433, -7.903], [-6.144, 1.772, -7.903], [-1.531, 4.454, -7.904], [-3.082, 1.78, -7.869], [-1.543, -0.907, -7.864], [-6.154, -3.561, -7.811], [-3.088, -1.783, -7.251], [-3.07, 3.56, -7.25], [-4.616, 0.886, -7.246], [-1.531, 6.215, -7.243], [-6.154, -1.768, -7.238], [-6.142, 3.542, -7.234], [-1.548, 0.877, -7.222], [-1.543, 0.884, -5.34], [-3.072, 3.556, -5.357], [-6.152, -1.771, -5.35], [-1.535, 6.217, -5.353], [-3.082, -1.78, -5.357], [-4.614, 0.886, -5.354], [-6.145, 3.546, -5.347], [-6.151, -3.553, -4.724], [-1.537, 4.442, -4.721], [-4.615, -0.888, -4.721], [-6.15, 1.773, -4.719], [-1.541, -0.892, -4.723], [-3.078, 1.777, -4.722], [-4.612, 4.438, -4.722], [-6.152, -3.552, -2.836], [-1.538, 4.44, -2.836], [-4.614, -0.888, -2.836], [-6.152, 1.776, -2.836], [-1.538, -0.888, -2.836], [-3.076, 1.776, -2.836], [-4.614, 4.44, -2.836], [-4.614, -2.664, -2.205], [-6.152, 0.0, -2.205], [-3.076, 0.0, -2.205], [-4.614, 2.664, -2.205], [0.0, 0.0, -2.205], [-1.538, 2.664, -2.205], [-3.076, 5.327, -2.205], [-4.614, -2.664, -0.312], [-6.152, 0.0, -0.312], [-3.076, 0.0, -0.312], [-4.614, 2.664, -0.312], [0.0, 0.0, -0.312], [-1.538, 2.664, -0.312], [-3.076, 5.327, -0.312], [-6.152, -3.552, 0.312], [-1.538, 4.44, 0.312], [-4.614, -0.888, 0.312], [-6.152, 1.776, 0.312], [-1.538, -0.888, 0.312], [-3.076, 1.776, 0.312], [-4.614, 4.44, 0.312], [-6.152, -3.552, 2.199], [-1.538, 4.44, 2.199], [-4.614, -0.888, 2.199], [-6.152, 1.776, 2.199], [-1.538, -0.888, 2.199], [-3.076, 1.776, 2.199], [-4.614, 4.44, 2.199], [-1.538, 0.888, 2.83], [-3.076, 3.552, 2.83], [-6.152, -1.776, 2.83], [-1.538, 6.215, 2.83], [-3.076, -1.776, 2.83], [-4.614, 0.888, 2.83], [-6.152, 3.552, 2.83], [-1.537, 0.89, 4.728], [-3.072, 3.551, 4.732], [-6.148, -1.775, 4.728], [-1.539, 6.22, 4.728], [-3.077, -1.775, 4.73], [-4.613, 0.889, 4.73], [-6.151, 3.551, 4.726], [-6.149, -3.552, 5.346], [-1.532, 4.445, 5.343], [-4.614, -0.885, 5.353], [-6.151, 1.776, 5.349], [-1.542, -0.884, 5.347], [-3.075, 1.773, 5.353], [-4.613, 4.437, 5.343], [-1.527, 4.454, 7.239], [-6.146, -3.553, 7.24], [-4.613, 4.436, 7.238], [-6.151, 1.781, 7.242], [-1.546, -0.882, 7.245], [-4.619, -0.882, 7.252], [-3.073, 1.767, 7.255], [-3.076, 5.33, 7.826], [-1.53, 2.673, 7.843], [-4.611, -2.657, 7.865], [-7.688, 2.659, 7.872], [-4.615, 2.656, 7.869], [-3.09, -0.013, 7.897], [-6.141, 0.022, 7.895], [-3.079, 5.336, 9.717], [-1.521, 2.692, 9.734], [-4.612, -2.663, 9.761], [-1.545, 7.983, 9.772], [-4.601, 2.642, 9.776], [-6.135, 0.049, 9.811], [-3.115, -0.031, 9.836], [-1.516, 4.458, 10.316], [-4.63, 4.415, 10.314], [-1.542, -0.878, 10.372], [-6.154, -3.551, 10.35], [-3.035, 1.769, 10.372], [-6.147, 1.844, 10.551], [-4.682, -0.932, 10.564], [-3.128, 5.25, 11.969], [-2.287, 1.507, 12.576], [-5.895, -3.63, 12.636], [-7.068, 0.31, 12.763], [-5.387, -1.315, 12.926], [-3.97, 3.201, 12.975], [-6.111, 2.413, 12.959], [-3.146, -1.208, 13.054], [-1.122, -0.276, 13.513], [-1.796, 3.463, 13.834], [-3.895, 0.882, 14.157], [-4.852, 4.856, 14.306], [-5.928, -3.58, 14.956], [-6.674, 0.434, 15.006], [-2.752, 5.262, 15.496], [-1.968, 1.288, 15.518], [-5.875, 2.631, 15.569], [-5.102, -1.338, 15.531], [-3.607, 3.021, 16.012], [-2.802, -0.962, 15.965], [-0.976, 3.592, 16.725], [-1.751, 7.584, 16.742], [-4.112, -3.25, 17.034], [-4.856, 0.725, 17.06], [-3.006, 5.248, 17.817], [-2.233, 1.251, 17.829], [-6.887, 0.355, 18.18], [-6.121, -3.636, 18.184], [-3.831, 3.016, 18.38], [-3.065, -0.981, 18.349], [-6.082, 2.579, 18.796], [-5.312, -1.418, 18.804], [-1.788, 3.415, 19.534], [-1.014, -0.584, 19.516], [-4.889, 4.876, 19.818], [-4.127, 0.896, 19.829], [-6.726, 0.384, 20.544], [-5.947, -3.61, 20.541], [-2.835, 5.279, 20.844], [-2.064, 1.291, 20.825], [-5.851, 2.631, 21.135], [-5.077, -1.379, 21.135], [-3.625, 3.068, 21.563], [-2.842, -0.941, 21.516]]}, "structure_relaxed_in_r2scan": {"lattice_angstrom": [[-1.538, 7.991, 0.0], [-6.152, -5.327, 0.0], [-0.307, 4.274, 38.94]], "species": ["Rh", "Rh", "Rh", "Rh", "Rh", "Rh", "Si", "Si", "Si", "Si", "Rh", "Rh", "Rh", "Rh", "Rh", "Rh", "Si", "Si", "Si", "Si", "Si", "Si", "Si", "C", "C", "C", "C", "C", "C", "C", "Si", "Si", "Si", "Si", "Si", "Si", "Si", "C", "C", "C", "C", "C", "C", "C", "Si", "Si", "Si", "Si", "Si", "Si", "Si", "C", "C", "C", "C", "C", "C", "C", "Si", "Si", "Si", "Si", "Si", "Si", "Si", "C", "C", "C", "C", "C", "C", "C", "Si", "Si", "Si", "Si", "Si", "Si", "Si", "C", "C", "C", "C", "C", "C", "C", "Si", "Si", "Si", "Si", "Si", "Si", "Si", "C", "C", "C", "C", "C", "C", "C", "Si", "Si", "Si", "Si", "Si", "Si", "Si", "C", "C", "C", "C", "C", "C", "C", "Si", "Si", "Si", "Si", "Si", "Si", "Si", "C", "C", "C", "C", "C", "C", "C", "Si", "Si", "Si", "Si", "Si", "Si", "Si", "C", "C", "C", "C", "C", "C", "C", "Si", "Si", "Si", "Si", "Si", "Si", "Si", "Rh", "Si", "Si", "Si", "Rh", "Si", "Rh", "Si", "Rh", "Rh", "Rh", "Rh", "Rh", "Rh", "Si", "Si", "Si", "Si", "Rh", "Rh", "Rh", "Rh", "Rh", "Rh", "Rh", "Rh", "Si", "Si", "Si", "Si", "Rh", "Rh", "Rh", "Rh", "Rh", "Rh", "Rh", "Rh", "Si", "Si", "Si", "Si", "Rh", "Rh"], "cartesian_positions_angstrom": [[-1.198, 3.408, -16.423], [-1.895, 7.377, -16.371], [-4.616, -3.508, -16.281], [-5.408, 0.494, -16.238], [-3.398, 5.052, -15.848], [-2.577, 1.038, -15.811], [-4.415, 2.727, -15.219], [-3.649, -1.264, -15.17], [-0.428, 1.468, -15.151], [-1.253, 5.428, -15.009], [-5.879, -1.645, -13.929], [-6.556, 2.131, -13.813], [-1.623, -1.029, -13.752], [-2.553, 3.32, -13.725], [-5.004, 4.632, -13.675], [-4.227, 0.717, -13.698], [-6.043, 0.163, -12.432], [-4.563, 2.674, -12.39], [-3.149, 5.171, -12.352], [-0.226, 0.227, -12.162], [-5.011, -2.912, -12.162], [-2.683, 0.262, -12.17], [-1.291, 2.398, -12.132], [-6.159, 0.024, -10.506], [-4.602, 2.663, -10.464], [-3.08, 5.308, -10.442], [-3.037, 0.005, -10.355], [-4.651, -2.67, -10.347], [-0.016, -0.0, -10.313], [-1.502, 2.667, -10.294], [-4.618, -0.872, -9.82], [-1.528, 4.454, -9.799], [-6.144, 1.78, -9.808], [-4.617, 4.433, -9.802], [-3.069, 1.789, -9.745], [-1.533, -0.917, -9.737], [-6.156, -3.56, -9.653], [-4.622, -0.879, -7.907], [-4.616, 4.434, -7.899], [-6.143, 1.773, -7.9], [-1.529, 4.454, -7.895], [-3.08, 1.783, -7.864], [-1.542, -0.902, -7.859], [-6.151, -3.558, -7.806], [-3.087, -1.781, -7.255], [-3.072, 3.563, -7.253], [-4.617, 0.888, -7.248], [-1.532, 6.217, -7.246], [-6.151, -1.765, -7.239], [-6.141, 3.542, -7.236], [-1.546, 0.88, -7.225], [-1.544, 0.885, -5.339], [-3.074, 3.556, -5.355], [-6.152, -1.77, -5.346], [-1.536, 6.217, -5.351], [-3.084, -1.779, -5.356], [-4.616, 0.886, -5.352], [-6.145, 3.545, -5.345], [-6.15, -3.552, -4.726], [-1.537, 4.442, -4.723], [-4.614, -0.887, -4.722], [-6.151, 1.773, -4.721], [-1.541, -0.891, -4.725], [-3.079, 1.778, -4.724], [-4.613, 4.439, -4.724], [-6.152, -3.552, -2.836], [-1.538, 4.44, -2.836], [-4.614, -0.888, -2.836], [-6.152, 1.776, -2.836], [-1.538, -0.888, -2.836], [-3.076, 1.776, -2.836], [-4.614, 4.44, -2.836], [-4.614, -2.664, -2.205], [-6.152, 0.0, -2.205], [-3.076, 0.0, -2.205], [-4.614, 2.664, -2.205], [0.0, 0.0, -2.205], [-1.538, 2.664, -2.205], [-3.076, 5.327, -2.205], [-4.614, -2.664, -0.312], [-6.152, 0.0, -0.312], [-3.076, 0.0, -0.312], [-4.614, 2.664, -0.312], [0.0, 0.0, -0.312], [-1.538, 2.664, -0.312], [-3.076, 5.327, -0.312], [-6.152, -3.552, 0.312], [-1.538, 4.44, 0.312], [-4.614, -0.888, 0.312], [-6.152, 1.776, 0.312], [-1.538, -0.888, 0.312], [-3.076, 1.776, 0.312], [-4.614, 4.44, 0.312], [-6.152, -3.552, 2.199], [-1.538, 4.44, 2.199], [-4.614, -0.888, 2.199], [-6.152, 1.776, 2.199], [-1.538, -0.888, 2.199], [-3.076, 1.776, 2.199], [-4.614, 4.44, 2.199], [-1.538, 0.888, 2.83], [-3.076, 3.552, 2.83], [-6.152, -1.776, 2.83], [-1.538, 6.215, 2.83], [-3.076, -1.776, 2.83], [-4.614, 0.888, 2.83], [-6.152, 3.552, 2.83], [-1.538, 0.887, 4.724], [-3.073, 3.547, 4.727], [-6.151, -1.779, 4.725], [-1.54, 6.216, 4.724], [-3.078, -1.779, 4.725], [-4.614, 0.885, 4.727], [-6.152, 3.548, 4.722], [-6.15, -3.556, 5.347], [-1.534, 4.44, 5.343], [-4.616, -0.89, 5.353], [-6.152, 1.774, 5.349], [-1.542, -0.888, 5.345], [-3.075, 1.768, 5.353], [-4.615, 4.433, 5.341], [-1.531, 4.446, 7.232], [-6.148, -3.558, 7.235], [-4.613, 4.429, 7.228], [-6.152, 1.776, 7.236], [-1.546, -0.892, 7.236], [-4.621, -0.89, 7.246], [-3.07, 1.76, 7.248], [-3.078, 5.323, 7.827], [-1.53, 2.668, 7.85], [-4.61, -2.667, 7.866], [-7.693, 2.653, 7.87], [-4.61, 2.647, 7.865], [-3.09, -0.02, 7.895], [-6.145, 0.014, 7.892], [-3.076, 5.325, 9.711], [-1.517, 2.684, 9.739], [-4.606, -2.679, 9.757], [-1.55, 7.981, 9.758], [-4.593, 2.637, 9.765], [-6.142, 0.041, 9.799], [-3.113, -0.034, 9.821], [-1.518, 4.453, 10.317], [-4.62, 4.408, 10.306], [-1.545, -0.882, 10.354], [-6.147, -3.563, 10.355], [-3.03, 1.758, 10.38], [-6.15, 1.841, 10.531], [-4.683, -0.935, 10.555], [-3.13, 5.287, 11.938], [-2.277, 1.49, 12.628], [-5.907, -3.574, 12.646], [-7.08, 0.371, 12.76], [-5.377, -1.253, 12.882], [-3.964, 3.219, 12.953], [-6.097, 2.47, 12.9], [-3.146, -1.116, 13.128], [-1.075, -0.292, 13.559], [-1.79, 3.525, 13.783], [-3.982, 0.973, 14.144], [-4.854, 4.872, 14.241], [-5.959, -3.528, 14.963], [-6.687, 0.468, 15.011], [-2.76, 5.274, 15.453], [-1.995, 1.344, 15.474], [-5.881, 2.683, 15.529], [-5.105, -1.305, 15.539], [-3.61, 3.065, 15.998], [-2.783, -0.921, 15.883], [-0.991, 3.644, 16.723], [-1.766, 7.652, 16.717], [-4.129, -3.195, 16.965], [-4.86, 0.732, 17.026], [-3.02, 5.301, 17.774], [-2.252, 1.297, 17.793], [-6.903, 0.402, 18.185], [-6.13, -3.594, 18.183], [-3.84, 3.07, 18.359], [-3.08, -0.932, 18.294], [-6.088, 2.623, 18.74], [-5.318, -1.376, 18.769], [-1.774, 3.458, 19.481], [-1.001, -0.543, 19.473], [-4.906, 4.939, 19.78], [-4.138, 0.957, 19.806], [-6.713, 0.438, 20.576], [-5.932, -3.548, 20.561], [-2.836, 5.325, 20.781], [-2.054, 1.336, 20.768], [-5.834, 2.681, 21.083], [-5.051, -1.327, 21.098], [-3.604, 3.127, 21.496], [-2.816, -0.884, 21.478]]}}, {"contact_face": "(001)", "contact_strains_percent": [4.6, -2.4], "area_angstrom2": 65.5, "formula": "C72Rh59Si111", "electron_barrier_eV": 1.35, "hole_barrier_eV": 1.79, "interface_energy_J_per_m2": 1.37, "rough_electron_barrier_at_the_opposite_face_eV": 1.46, "k_mesh": [6, 2, 1], "largest_force_eV_per_angstrom": 0.096, "relaxation_settled": true, "thickest_mixed_layer_angstrom": 0.5, "contact_atoms": 89, "contact_atoms_over_3.6_angstrom_from_the_semiconductors": 68, "structure_from_the_learned_potential": {"lattice_angstrom": [[0.0, 5.327, 0.0], [-12.303, 0.0, 0.0], [-1.029, 1.195, 43.239]], "species": ["Rh", "Rh", "Rh", "Si", "Si", "Si", "Rh", "Rh", "Rh", "Rh", "Si", "Si", "Si", "Rh", "Rh", "Rh", "Rh", "Rh", "Si", "Si", "Si", "Si", "Si", "Si", "Si", "Si", "C", "C", "C", "C", "C", "C", "C", "C", "Si", "Si", "Si", "Si", "Si", "Si", "Si", "Si", "C", "C", "C", "C", "C", "C", "C", "C", "Si", "Si", "Si", "Si", "Si", "Si", "Si", "Si", "C", "C", "C", "C", "C", "C", "C", "C", "Si", "Si", "Si", "Si", "Si", "Si", "Si", "Si", "C", "C", "C", "C", "C", "C", "C", "C", "Si", "Si", "Si", "Si", "Si", "Si", "Si", "Si", "C", "C", "C", "C", "C", "C", "C", "C", "Si", "Si", "Si", "Si", "Si", "Si", "Si", "Si", "C", "C", "C", "C", "C", "C", "C", "C", "Si", "Si", "Si", "Si", "Si", "Si", "Si", "Si", "C", "C", "C", "C", "C", "C", "C", "C", "Si", "Si", "Si", "Si", "Si", "Si", "Si", "Si", "C", "C", "C", "C", "C", "C", "C", "C", "Si", "Si", "Si", "Si", "Si", "Si", "Si", "Si", "C", "C", "C", "C", "C", "C", "C", "C", "Si", "Si", "Si", "Si", "Si", "Si", "Si", "Si", "Rh", "Rh", "Si", "Rh", "Si", "Si", "Rh", "Rh", "Rh", "Si", "Rh", "Rh", "Si", "Si", "Si", "Rh", "Rh", "Rh", "Rh", "Rh", "Rh", "Si", "Si", "Si", "Rh", "Rh", "Rh", "Rh", "Rh", "Rh", "Si", "Si", "Si", "Rh", "Rh", "Rh", "Rh", "Rh", "Rh", "Si", "Si", "Si", "Rh", "Rh", "Rh", "Rh", "Rh", "Rh", "Si", "Si", "Si", "Rh", "Rh", "Rh", "Rh", "Rh", "Rh", "Si", "Si", "Si", "Rh", "Rh", "Rh", "Rh", "Rh", "Rh", "Si", "Si", "Si", "Rh", "Rh", "Rh"], "cartesian_positions_angstrom": [[-9.229, 1.461, -16.659], [-5.101, 1.333, -16.468], [-1.048, 1.331, -16.472], [-7.158, 0.136, -15.895], [-11.293, 0.136, -15.899], [-3.075, 0.142, -15.857], [-3.072, 3.206, -15.667], [-7.137, 3.147, -15.66], [-11.316, 3.147, -15.663], [-9.226, 4.836, -14.732], [-9.227, 2.498, -14.555], [-5.286, 2.314, -14.398], [-0.865, 2.316, -14.403], [-1.115, 4.684, -13.97], [-5.035, 4.684, -13.972], [-3.073, 1.432, -13.696], [-11.096, 1.241, -13.643], [-7.358, 1.241, -13.64], [-9.231, 5.253, -12.383], [-1.861, 2.985, -12.325], [-4.293, 2.982, -12.323], [-3.08, 5.052, -12.276], [-6.543, 4.948, -12.216], [-11.913, 4.953, -12.215], [-7.895, 2.968, -12.142], [-10.568, 2.968, -12.139], [-4.631, 2.676, -10.474], [-1.524, 2.676, -10.474], [-9.229, 0.009, -10.408], [-3.077, 5.32, -10.4], [-6.181, 5.302, -10.388], [-12.277, 5.303, -10.386], [-10.734, 2.663, -10.294], [-7.724, 2.662, -10.295], [-12.291, 1.768, -9.824], [-6.167, 1.767, -9.827], [-3.077, 1.777, -9.826], [-1.524, 4.44, -9.774], [-4.63, 4.441, -9.774], [-9.229, 1.759, -9.713], [-7.713, 4.439, -9.709], [-10.745, 4.44, -9.707], [-3.078, 1.778, -7.924], [-0.01, 1.773, -7.908], [-6.144, 1.774, -7.91], [-1.537, 4.434, -7.89], [-4.617, 4.433, -7.891], [-7.698, 4.444, -7.839], [-10.759, 4.444, -7.838], [-9.228, 1.764, -7.834], [-4.613, 0.887, -7.265], [-1.542, 0.889, -7.265], [-3.076, 3.548, -7.26], [-6.151, 3.544, -7.246], [-12.306, 3.544, -7.246], [-7.68, 0.891, -7.226], [-10.775, 0.891, -7.226], [-9.228, 3.547, -7.21], [-12.307, 3.549, -5.353], [-1.54, 0.888, -5.364], [-9.227, 3.552, -5.328], [-10.772, 0.89, -5.338], [-6.147, 3.548, -5.352], [-7.682, 0.89, -5.338], [-3.075, 3.547, -5.363], [-4.611, 0.887, -5.364], [-10.77, 4.438, -4.72], [-12.309, 1.776, -4.722], [-7.684, 4.439, -4.72], [-9.228, 1.774, -4.718], [-4.61, 4.438, -4.729], [-6.145, 1.775, -4.722], [-1.541, 4.439, -4.729], [-3.076, 1.773, -4.729], [-10.765, 4.44, -2.836], [-12.303, 1.776, -2.836], [-7.69, 4.44, -2.836], [-9.227, 1.776, -2.836], [-4.614, 4.44, -2.836], [-6.152, 1.776, -2.836], [-1.538, 4.44, -2.836], [-3.076, 1.776, -2.836], [-9.227, 5.327, -2.205], [-10.765, 2.664, -2.205], [-6.152, 5.327, -2.205], [-7.69, 2.664, -2.205], [-3.076, 5.327, -2.205], [-4.614, 2.664, -2.205], [0.0, 0.0, -2.205], [-1.538, 2.664, -2.205], [-9.227, 5.327, -0.312], [-10.765, 2.664, -0.312], [-6.152, 5.327, -0.312], [-7.69, 2.664, -0.312], [-3.076, 5.327, -0.312], [-4.614, 2.664, -0.312], [0.0, 0.0, -0.312], [-1.538, 2.664, -0.312], [-10.765, 4.44, 0.312], [-12.303, 1.776, 0.312], [-7.69, 4.44, 0.312], [-9.227, 1.776, 0.312], [-4.614, 4.44, 0.312], [-6.152, 1.776, 0.312], [-1.538, 4.44, 0.312], [-3.076, 1.776, 0.312], [-10.765, 4.44, 2.199], [-12.303, 1.776, 2.199], [-7.69, 4.44, 2.199], [-9.227, 1.776, 2.199], [-4.614, 4.44, 2.199], [-6.152, 1.776, 2.199], [-1.538, 4.44, 2.199], [-3.076, 1.776, 2.199], [-12.303, 3.552, 2.83], [-1.538, 0.888, 2.83], [-9.227, 3.552, 2.83], [-10.765, 0.888, 2.83], [-6.152, 3.552, 2.83], [-7.69, 0.888, 2.83], [-3.076, 3.552, 2.83], [-4.614, 0.888, 2.83], [-12.303, 3.552, 4.726], [-1.537, 0.889, 4.726], [-9.226, 3.554, 4.731], [-10.765, 0.889, 4.726], [-6.15, 3.552, 4.732], [-7.689, 0.888, 4.725], [-3.076, 3.553, 4.731], [-4.613, 0.889, 4.725], [-10.766, 4.441, 5.346], [-12.303, 1.776, 5.343], [-7.686, 4.445, 5.354], [-9.227, 1.775, 5.347], [-4.615, 4.445, 5.355], [-6.151, 1.771, 5.352], [-1.537, 4.441, 5.346], [-3.076, 1.775, 5.348], [-6.151, 1.768, 7.243], [-3.071, 1.775, 7.243], [-9.231, 1.774, 7.242], [-1.532, 4.441, 7.242], [-10.77, 4.441, 7.242], [-7.686, 4.45, 7.248], [-4.616, 4.45, 7.249], [-12.302, 1.778, 7.241], [-4.619, 2.672, 7.85], [-7.683, 2.672, 7.85], [-1.537, 2.67, 7.856], [-10.765, 2.67, 7.856], [-3.07, 5.319, 7.875], [-9.232, 5.319, 7.876], [-12.302, 5.331, 7.873], [-6.152, 5.327, 7.92], [-4.621, 2.679, 9.725], [-7.684, 2.678, 9.723], [-1.525, 2.672, 9.754], [-10.782, 2.672, 9.754], [-3.052, 5.311, 9.784], [-9.253, 5.311, 9.784], [-12.304, 0.013, 9.792], [-6.153, 5.323, 9.852], [-9.187, 1.764, 10.292], [-3.117, 1.764, 10.294], [-12.304, 1.781, 10.38], [-6.152, 1.833, 10.408], [-1.511, 4.448, 10.484], [-10.793, 4.447, 10.488], [-4.562, 4.414, 10.494], [-7.741, 4.413, 10.495], [-1.9, 2.637, 12.09], [-10.395, 2.635, 12.088], [-6.147, 0.057, 12.588], [-6.146, 2.282, 12.733], [-8.389, 1.441, 12.87], [-3.904, 1.439, 12.874], [-4.167, 4.333, 12.889], [-8.124, 4.33, 12.89], [-12.296, 4.386, 12.909], [-12.299, 1.334, 12.944], [-10.231, 0.648, 14.115], [-2.061, 0.646, 14.116], [-2.049, 3.634, 14.273], [-10.242, 3.637, 14.27], [-6.146, 3.901, 14.57], [-4.164, 2.412, 14.986], [-8.127, 2.409, 14.984], [-12.299, 2.404, 15.008], [-4.248, 5.068, 15.701], [-8.048, 5.066, 15.699], [-12.299, 5.039, 15.741], [-2.054, 0.998, 16.468], [-6.149, 0.983, 16.482], [-10.249, 0.998, 16.466], [-2.077, 3.359, 16.639], [-6.148, 3.317, 16.802], [-10.22, 3.358, 16.633], [-4.083, 1.641, 17.739], [-8.216, 1.637, 17.736], [-12.306, 1.656, 17.733], [-4.083, 4.033, 17.914], [-8.214, 4.032, 17.908], [-12.302, 4.012, 17.893], [-2.05, 5.295, 18.626], [-6.147, 5.306, 18.68], [-10.258, 5.294, 18.621], [-2.054, 2.631, 19.399], [-6.149, 2.61, 19.454], [-10.249, 2.63, 19.381], [-4.101, 1.341, 20.12], [-8.198, 1.342, 20.116], [-12.308, 1.343, 20.103], [-4.096, 4.314, 20.298], [-8.202, 4.319, 20.287], [-12.306, 4.315, 20.274], [-2.055, 0.681, 21.382], [-6.147, 0.673, 21.419], [-10.257, 0.686, 21.369], [-2.049, 3.652, 21.575], [-6.148, 3.656, 21.598], [-10.255, 3.655, 21.528], [-4.098, 2.366, 22.282], [-8.197, 2.373, 22.268], [-12.311, 2.372, 22.258], [-4.096, 5.017, 23.051], [-8.193, 5.032, 23.035], [-12.321, 5.032, 23.025], [-2.061, 0.968, 23.772], [-6.146, 0.971, 23.792], [-10.257, 1.009, 23.728], [-2.056, 3.331, 23.958], [-6.146, 3.335, 23.97], [-10.256, 3.364, 23.886], [-4.103, 1.643, 25.012], [-8.196, 1.661, 24.998], [-12.317, 1.659, 24.992], [-4.099, 4.012, 25.228], [-8.198, 4.023, 25.199], [-12.313, 4.023, 25.193], [-2.057, 5.277, 25.951], [-6.152, 5.28, 25.962], [-10.258, 5.294, 25.873]]}, "structure_relaxed_in_r2scan": {"lattice_angstrom": [[0.0, 5.327, 0.0], [-12.303, 0.0, 0.0], [-1.026, 1.204, 43.256]], "species": ["Rh", "Rh", "Rh", "Si", "Si", "Si", "Rh", "Rh", "Rh", "Rh", "Si", "Si", "Si", "Rh", "Rh", "Rh", "Rh", "Rh", "Si", "Si", "Si", "Si", "Si", "Si", "Si", "Si", "C", "C", "C", "C", "C", "C", "C", "C", "Si", "Si", "Si", "Si", "Si", "Si", "Si", "Si", "C", "C", "C", "C", "C", "C", "C", "C", "Si", "Si", "Si", "Si", "Si", "Si", "Si", "Si", "C", "C", "C", "C", "C", "C", "C", "C", "Si", "Si", "Si", "Si", "Si", "Si", "Si", "Si", "C", "C", "C", "C", "C", "C", "C", "C", "Si", "Si", "Si", "Si", "Si", "Si", "Si", "Si", "C", "C", "C", "C", "C", "C", "C", "C", "Si", "Si", "Si", "Si", "Si", "Si", "Si", "Si", "C", "C", "C", "C", "C", "C", "C", "C", "Si", "Si", "Si", "Si", "Si", "Si", "Si", "Si", "C", "C", "C", "C", "C", "C", "C", "C", "Si", "Si", "Si", "Si", "Si", "Si", "Si", "Si", "C", "C", "C", "C", "C", "C", "C", "C", "Si", "Si", "Si", "Si", "Si", "Si", "Si", "Si", "C", "C", "C", "C", "C", "C", "C", "C", "Si", "Si", "Si", "Si", "Si", "Si", "Si", "Si", "Rh", "Rh", "Si", "Rh", "Si", "Si", "Rh", "Rh", "Rh", "Si", "Rh", "Rh", "Si", "Si", "Si", "Rh", "Rh", "Rh", "Rh", "Rh", "Rh", "Si", "Si", "Si", "Rh", "Rh", "Rh", "Rh", "Rh", "Rh", "Si", "Si", "Si", "Rh", "Rh", "Rh", "Rh", "Rh", "Rh", "Si", "Si", "Si", "Rh", "Rh", "Rh", "Rh", "Rh", "Rh", "Si", "Si", "Si", "Rh", "Rh", "Rh", "Rh", "Rh", "Rh", "Si", "Si", "Si", "Rh", "Rh", "Rh", "Rh", "Rh", "Rh", "Si", "Si", "Si", "Rh", "Rh", "Rh"], "cartesian_positions_angstrom": [[-9.227, 1.45, -16.679], [-5.104, 1.338, -16.464], [-1.039, 1.336, -16.468], [-7.162, 0.125, -15.896], [-11.287, 0.124, -15.903], [-3.072, 0.137, -15.852], [-3.072, 3.197, -15.683], [-7.146, 3.126, -15.69], [-11.308, 3.125, -15.694], [-9.227, 4.854, -14.743], [-9.227, 2.533, -14.587], [-5.291, 2.336, -14.402], [-0.864, 2.34, -14.407], [-1.119, 4.656, -13.956], [-5.037, 4.654, -13.956], [-3.078, 1.429, -13.701], [-11.088, 1.277, -13.655], [-7.369, 1.276, -13.652], [-9.227, 5.197, -12.393], [-1.876, 2.961, -12.309], [-4.277, 2.962, -12.308], [-3.077, 5.051, -12.292], [-6.549, 4.998, -12.218], [-11.908, 5.0, -12.22], [-7.87, 2.954, -12.124], [-10.587, 2.955, -12.125], [-4.628, 2.675, -10.459], [-1.525, 2.676, -10.459], [-9.228, 0.005, -10.41], [-3.077, 5.32, -10.408], [-6.18, 5.306, -10.385], [-12.277, 5.305, -10.385], [-10.736, 2.665, -10.285], [-7.721, 2.665, -10.284], [-12.291, 1.77, -9.815], [-6.166, 1.77, -9.815], [-3.076, 1.775, -9.821], [-1.524, 4.442, -9.775], [-4.629, 4.441, -9.775], [-9.228, 1.754, -9.712], [-7.71, 4.44, -9.706], [-10.746, 4.44, -9.707], [-3.076, 1.778, -7.914], [-0.008, 1.774, -7.898], [-6.144, 1.774, -7.898], [-1.537, 4.437, -7.887], [-4.616, 4.437, -7.887], [-7.698, 4.446, -7.835], [-10.758, 4.446, -7.836], [-9.228, 1.763, -7.831], [-4.613, 0.89, -7.264], [-1.539, 0.89, -7.264], [-3.076, 3.549, -7.262], [-6.151, 3.545, -7.248], [-12.306, 3.546, -7.248], [-7.682, 0.893, -7.226], [-10.774, 0.892, -7.226], [-9.228, 3.546, -7.216], [-12.307, 3.549, -5.35], [-1.542, 0.887, -5.361], [-9.228, 3.552, -5.33], [-10.772, 0.891, -5.336], [-6.148, 3.549, -5.35], [-7.684, 0.891, -5.336], [-3.076, 3.548, -5.361], [-4.61, 0.887, -5.36], [-10.77, 4.44, -4.722], [-12.309, 1.775, -4.724], [-7.686, 4.44, -4.722], [-9.228, 1.776, -4.719], [-4.611, 4.439, -4.731], [-6.147, 1.775, -4.724], [-1.541, 4.439, -4.731], [-3.076, 1.775, -4.731], [-10.765, 4.44, -2.836], [-12.303, 1.776, -2.836], [-7.69, 4.44, -2.836], [-9.227, 1.776, -2.836], [-4.614, 4.44, -2.836], [-6.152, 1.776, -2.836], [-1.538, 4.44, -2.836], [-3.076, 1.776, -2.836], [-9.227, 5.327, -2.205], [-10.765, 2.664, -2.205], [-6.152, 5.327, -2.205], [-7.69, 2.664, -2.205], [-3.076, 5.327, -2.205], [-4.614, 2.664, -2.205], [0.0, 0.0, -2.205], [-1.538, 2.664, -2.205], [-9.227, 5.327, -0.312], [-10.765, 2.664, -0.312], [-6.152, 5.327, -0.312], [-7.69, 2.664, -0.312], [-3.076, 5.327, -0.312], [-4.614, 2.664, -0.312], [0.0, 0.0, -0.312], [-1.538, 2.664, -0.312], [-10.765, 4.44, 0.312], [-12.303, 1.776, 0.312], [-7.69, 4.44, 0.312], [-9.227, 1.776, 0.312], [-4.614, 4.44, 0.312], [-6.152, 1.776, 0.312], [-1.538, 4.44, 0.312], [-3.076, 1.776, 0.312], [-10.765, 4.44, 2.199], [-12.303, 1.776, 2.199], [-7.69, 4.44, 2.199], [-9.227, 1.776, 2.199], [-4.614, 4.44, 2.199], [-6.152, 1.776, 2.199], [-1.538, 4.44, 2.199], [-3.076, 1.776, 2.199], [-12.303, 3.552, 2.83], [-1.538, 0.888, 2.83], [-9.227, 3.552, 2.83], [-10.765, 0.888, 2.83], [-6.152, 3.552, 2.83], [-7.69, 0.888, 2.83], [-3.076, 3.552, 2.83], [-4.614, 0.888, 2.83], [-12.303, 3.552, 4.721], [-1.538, 0.888, 4.722], [-9.225, 3.552, 4.726], [-10.765, 0.888, 4.721], [-6.152, 3.549, 4.73], [-7.69, 0.887, 4.723], [-3.078, 3.553, 4.726], [-4.614, 0.887, 4.722], [-10.764, 4.44, 5.344], [-12.303, 1.777, 5.34], [-7.686, 4.443, 5.357], [-9.226, 1.774, 5.347], [-4.617, 4.443, 5.357], [-6.151, 1.769, 5.353], [-1.538, 4.44, 5.344], [-3.077, 1.774, 5.347], [-6.151, 1.764, 7.239], [-3.073, 1.771, 7.235], [-9.229, 1.771, 7.235], [-1.535, 4.44, 7.232], [-10.768, 4.44, 7.232], [-7.687, 4.445, 7.249], [-4.615, 4.445, 7.248], [-12.303, 1.777, 7.228], [-4.619, 2.666, 7.855], [-7.683, 2.666, 7.855], [-1.537, 2.667, 7.848], [-10.766, 2.667, 7.848], [-3.068, 5.317, 7.881], [-9.235, 5.316, 7.88], [-12.303, 5.329, 7.866], [-6.151, 5.322, 7.922], [-4.616, 2.662, 9.728], [-7.686, 2.661, 9.728], [-1.519, 2.664, 9.743], [-10.784, 2.665, 9.743], [-3.047, 5.305, 9.785], [-9.257, 5.305, 9.785], [-12.303, 0.004, 9.763], [-6.152, 5.31, 9.846], [-9.199, 1.756, 10.285], [-3.103, 1.757, 10.286], [-12.303, 1.763, 10.371], [-6.151, 1.819, 10.416], [-1.495, 4.436, 10.488], [-10.809, 4.437, 10.489], [-4.555, 4.402, 10.505], [-7.748, 4.401, 10.505], [-1.93, 2.624, 12.091], [-10.369, 2.623, 12.09], [-6.15, 0.054, 12.55], [-6.15, 2.291, 12.746], [-8.37, 1.426, 12.898], [-3.929, 1.426, 12.898], [-4.182, 4.336, 12.898], [-8.117, 4.336, 12.897], [-12.3, 4.382, 12.884], [-12.301, 1.335, 12.923], [-10.24, 0.663, 14.111], [-2.06, 0.661, 14.111], [-2.024, 3.652, 14.276], [-10.275, 3.654, 14.275], [-6.149, 3.898, 14.563], [-4.127, 2.435, 14.993], [-8.169, 2.436, 14.99], [-12.304, 2.391, 15.006], [-4.256, 5.098, 15.697], [-8.039, 5.099, 15.692], [-12.301, 5.054, 15.744], [-2.05, 1.016, 16.465], [-6.148, 1.005, 16.496], [-10.252, 1.015, 16.462], [-2.069, 3.371, 16.648], [-6.148, 3.344, 16.793], [-10.234, 3.365, 16.641], [-4.092, 1.65, 17.736], [-8.205, 1.646, 17.732], [-12.307, 1.679, 17.75], [-4.078, 4.052, 17.903], [-8.223, 4.05, 17.889], [-12.305, 4.03, 17.893], [-2.038, 5.292, 18.637], [-6.146, 5.305, 18.692], [-10.268, 5.287, 18.627], [-2.066, 2.629, 19.4], [-6.145, 2.617, 19.449], [-10.241, 2.62, 19.381], [-4.099, 1.351, 20.126], [-8.195, 1.348, 20.116], [-12.311, 1.34, 20.112], [-4.099, 4.32, 20.308], [-8.197, 4.319, 20.288], [-12.308, 4.304, 20.287], [-2.052, 0.689, 21.384], [-6.149, 0.678, 21.414], [-10.254, 0.692, 21.365], [-2.057, 3.655, 21.595], [-6.146, 3.659, 21.617], [-10.252, 3.657, 21.531], [-4.102, 2.371, 22.307], [-8.196, 2.383, 22.28], [-12.311, 2.379, 22.279], [-4.098, 5.03, 23.05], [-8.192, 5.038, 23.029], [-12.318, 5.034, 23.017], [-2.06, 0.958, 23.787], [-6.139, 0.96, 23.803], [-10.253, 0.992, 23.736], [-2.06, 3.33, 23.984], [-6.14, 3.332, 23.997], [-10.256, 3.345, 23.893], [-4.097, 1.627, 25.037], [-8.195, 1.646, 25.001], [-12.312, 1.642, 24.992], [-4.098, 4.003, 25.234], [-8.201, 4.008, 25.196], [-12.307, 4.006, 25.191], [-2.04, 5.282, 25.984], [-6.16, 5.284, 25.993], [-10.254, 5.291, 25.883]]}}], "notes_on_the_results": {"notes": ["the chemical potentials given are in the middle of the range that the two crystals allow; the search could add or remove atoms at those, as if from a reservoir, and the interface energy includes what that gained; had the two crystals been their only source, with pure elements left over, the same cells would give about 1.7 J/m², or less if those elements reacted in turn"]}, "run_times": ["structure search with the learned potential PET-MAD, 2 runs (193 to 242 atoms): 1,190 to 1,213 s each on 16 vCPUs (AMD EPYC).", "r²SCAN relaxation in our DFT code, 2 runs (193 to 242 atoms): 172 to 303 s each on 16 vCPUs (AMD EPYC).", "r²SCAN single point in our DFT code (193 atoms): 1,026 s on 16 vCPUs (Intel Xeon).", "r²SCAN single point in our DFT code (242 atoms): 518 s on 16 vCPUs (Intel Xeon)."]}